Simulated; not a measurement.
{"formula": "CaAs", "space_group": "P-62m", "property": "point defect", "of": {"defect": "Ca vacancy", "site": ["Ca", "3g", 0.6496, 0, 0.5]}, "method": {"name": "HSE06 supercell at one k-point, with the atoms held where r²SCAN+rVV10 left them after a search in PBEsol, and corrected for its size", "program": "VASP 6.6.1, with our DFT code for the band gap and the permittivities, and pydefect 0.10.1 for the correction", "known_error": "This sort of defect wasn't checked systematically, but donors' levels deeper than 0.1 eV were 0.3 eV from measured ones on average, and anion vacancies' 0.5 eV; those tests had no host whose gap r²SCAN closes."}, "caution": "Some of these results are doubtful; see the notes after them.", "values": {"host_band_gap_eV": 0.39, "stable_charges": [0, -1], "further_charges_may_be_stable": true, "transition_levels": [{"charges": "0/-1", "above_valence_band_eV": null, "below_conduction_band_eV": null}]}, "structure": {"cell": {"a": 7.831, "c": 5.884}, "sites": [["Ca", "3f", 0.3156, 0, 0], ["Ca", "3g", 0.6496, 0, 0.5], ["As", "2e", 0, 0, 0.2879], ["As", "4h", "1/3", "2/3", 0.2171]], "relaxed_in": "r²SCAN+rVV10", "starting_structure": "a measured one from the Crystallography Open Database"}, "ground_state": {"method": "r²SCAN+rVV10", "program": "our DFT code", "energy_above_hull_meV_per_atom": 0, "magnetic_order": "none"}, "notes_on_the_results": {"notes": ["Charges from +2 to −2 were calculated, in a supercell of 48 atoms whose images lie 9.8 Å apart. There, at one mean-value k-point, away from Γ, VASP relaxed eleven defect structures with PBEsol, and then, with r²SCAN+rVV10, the best at each charge that the defect held. A relaxation stops, often at its first step in the second functional, once it is predicted to gain under 4 meV more in the first or 8 meV in the second, and that gain is counted. One that runs out of steps may have up to 50 meV left. The size correction (after Kumagai and Oba) uses a static permittivity of 9.9 to 18.8 by axis. That permittivity may not be converged. Of two sites it is on the one that is lowest at a charge of 0, by 0.04 eV in PBEsol. Its other charges were started only there, and on another site its levels may differ.", "VASP then ran HSE06 on three of the defect's structures and on the perfect cell, with the atoms held. Those are the states that were stable in r²SCAN or might become so, and the hybrid hasn't tested any other charge. The valence-band top is the perfect cell's highest level, moved by r²SCAN's step from its k-point to the true top, and the gap of 0.4 eV is HSE06's by our DFT code.", "A carrier is widely spread in the hybrid. In so small a cell its exchange with itself and the size correction then make its level too deep, so that isn't settled. In our tests such acceptors came out 0.15 to 0.35 eV deeper than measured.", "As the Fermi level rises through the gap, the defect's charge goes from 0 to −1. (0/−1) isn't settled, and came out 0.16 eV above the valence-band top and 0.23 eV below the conduction-band bottom. No positive state was found to be stable in the gap.", "Counting from the valence-band top, the study from r²SCAN+rVV10's energies, in the same gap, has (0/−1) not settled.", "At a charge of 0, its 6 nearest As (at first 3.01 to 3.04 Å away) move about 0.1 Å outwards. At a charge of −1, with one unpaired electron and 43% of the atoms' spin on four As, its 6 nearest As (at first 3.01 to 3.04 Å away) move about 0.1 Å outwards.", "At a charge of 0 a carrier has a wide orbital, which in so small a cell gains up to 0.10 eV too much by exchange with itself, so it may be bound that much less.", "The study in r²SCAN has these doubts, which the hybrid hasn't tested. Two or more of the vacancy's holes can bond the anions around it in many ways, and the search began from few of those. In our tests on cations' vacancies a wider one lowered some states by over 1 eV, and changed the stable charges of 25 of 38, mostly by adding a positive one low in the gap. So at the charges that hold that many holes the energy may be too high, and a stable charge or a level may be missing or wrong.", "The remaining notes are on the crystal's structure and ground state.", "Learned potentials relaxed some other structures of this formula and put them higher, and DFT didn't calculate them, so one may still be lower.", "In r²SCAN+rVV10, a gap as narrow as this crystal's is often half the real one, or less."]}, "run_times": {"this_property": ["Our DFT code, r²SCAN single point, 2 runs (12 atoms): 14 s (36 k-points) and 25 s (441 k-points) on 4 vCPUs (AMD EPYC).", "Our DFT code, r²SCAN single point with band energies (12 atoms, 96 k-points, bands at 65 k-points): 18 s on 16 vCPUs (AMD EPYC).", "Our DFT code, r²SCAN single point with band energies, 2 runs (12 atoms, 96 k-points): 14 s (bands at 6 k-points) and 22 s (bands at 12 k-points) on 4 vCPUs (AMD EPYC).", "Our DFT code, HSE06 single point with band energies (12 atoms, 80 k-points, bands at 2 k-points): 1.9 min on 16 vCPUs (Intel Xeon).", "Our DFT code, r²SCAN single point with band energies (12 atoms, 80 k-points, bands at 4 k-points): 22 s on 4 vCPUs (Intel Xeon).", "Our DFT code, r²SCAN DFPT Γ-point phonons, permittivity and Born charges with their ground state (12 atoms, 96 k-points, 1,400-point k-mesh for the density and further k-points of its own for the field's response): 6.0 min on 16 vCPUs (Intel Xeon).", "pydefect, finite-size charge corrections, 12 runs: 1 to 4 s each on 4 vCPUs (AMD EPYC), summing to 23 s.", "Its runs, timed or not, include those on the perfect crystal, and the semilocal search for the defect's structures."]}}